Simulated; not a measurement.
{"formula": "La2Ag3Al5", "space_group": "Ibam", "property": "relaxed structure and formation energy", "method": {"name": "r²SCAN", "program": "dft", "known_error": "On alloys and other crystals with few anions or none in our tests, it missed measured formation enthalpies by 0.05 eV per atom and volumes by 1.5% on average. Its competing phases and elements may have used any of our builds. Put on one zero, their energies agreed within 0.13 meV per atom in nine of ten, but about one magnetic run in fifty ended in another state."}, "notes": ["A learned potential took the relaxation's first steps, and DFT finished it. No distortion of lower symmetry was looked for, except any that an order of spins or orbitals brings, so the crystal may be unstable against one.", "The hull is built from a list of measured and predicted phases of these elements, in the same method. Most of those were relaxed by a learned potential and then loosely by DFT, which in a few left the potential's cell as it was.", "In our tests the cohesive energies of 22 transition metals missed by 0.4 eV per atom on average, and a compound carries its elements' errors in proportion.", "The states at the Fermi level are averaged over about 0.1 eV.", "A label such as Ag1 counts that element's sites, in the structure's order.", "The formation energy is relative to double hcp La, fcc Ag and fcc Al.", "Our list of phases has no other structure of this formula, so none was compared."], "values": {"formation_energy_eV_per_atom": -0.431, "energy_above_hull_meV_per_atom": 5, "cohesive_energy_eV_per_atom": 3.87, "band_gap_eV": 0.0, "states_at_fermi_level_per_eV_per_atom": 0.46, "unenhanced_sommerfeld_coefficient_mJ_per_K2_per_mol_of_atoms": 1.08, "density_g_per_cm3": 5.77, "volume_Å3_per_atom": 21.21, "magnetic_order": "none", "dimensions_of_bonding": 3, "is_polar": false, "nearest_neighbours_Å": {"Ag–Al": 2.56, "La–Al": 3.33}, "neighbours": {"La": "10 Al at 3.33 to 3.51 Å and 6 Ag (3 at 3.37, 1 at 3.47 and 2 at 3.60 Å)", "Ag1": "6 Al (4 at 2.64 and 2 at 3.00 Å), 2 Ag at 3.12 Å and 4 La at 3.60 Å [distorted cuboctahedron]", "Ag2": "5 Al (1 at 2.56, 2 at 2.61 and 2 at 2.63 Å) and 4 La (3 at 3.37 and 1 at 3.47 Å)", "Al1": "4 Ag at 2.61 Å, 4 Al (2 at 3.12 and 2 at 3.26 Å) and 4 La at 3.45 Å", "Al2": "3 Ag (2 at 2.63 and 1 at 3.00 Å), 5 Al (2 at 2.68, 2 at 3.12 and 1 at 3.26 Å) and 4 La (2 at 3.46 and 2 at 3.51 Å) [distorted cuboctahedron]", "Al3": "3 Ag (1 at 2.56 and 2 at 2.64 Å), 2 Al at 2.68 Å and 4 La (1 at 3.33, 1 at 3.36 and 2 at 3.37 Å)"}, "lowest_mixture_of_other_formulas": [{"formula": "LaAgAl3", "space_group": "Cmcm", "share_of_atoms": 0.5, "formation_energy_eV_per_atom": -0.469, "structure_is_from": "Alexandria"}, {"formula": "La2Ag5Al5", "space_group": "Pmmm", "share_of_atoms": 0.4, "formation_energy_eV_per_atom": -0.394, "structure_is_from": "Alexandria"}, {"formula": "LaAgAl", "space_group": "Imm2", "share_of_atoms": 0.1, "formation_energy_eV_per_atom": -0.439, "structure_is_by_analogy": true}], "energy_above_that_mixture_meV_per_atom": 5}, "structure": {"cell": {"a": 10.88, "b": 12.514, "c": 6.23}, "sites": [["La", "8j", 0.241, 0.3712, 0], ["Ag", "4a", 0, 0, 0.25], ["Ag", "8j", 0.123, 0.6291, 0], ["Al", "4b", 0.5, 0, 0.25], ["Al", "8g", 0, 0.2398, 0.25], ["Al", "8j", 0.1422, 0.1169, 0]], "relaxed_in": "r²SCAN", "before_relaxation": {"source": "a calculated one from the Alexandria database", "space_group": "Ibam", "cell": {"a": 10.867, "b": 12.591, "c": 6.262}, "sites": [["La", "8j", 0.2383, 0.3703, 0], ["Ag", "4a", 0, 0, 0.25], ["Ag", "8j", 0.1186, 0.6313, 0], ["Al", "4b", 0.5, 0, 0.25], ["Al", "8g", 0, 0.2344, 0.25], ["Al", "8j", 0.1463, 0.1148, 0]]}}, "notes_on_the_results": {"notes": ["The relaxed crystal is itself among the listed phases, one from Alexandria.", "No lower state came from starting with parallel or opposed spins."]}, "run_times": {"relaxation_and_ground_state": ["The learned potential PET-MAD, first guess at the structure, which DFT may not use (20 atoms): 10 s on 4 vCPUs (AMD EPYC).", "r²SCAN single point, 2 runs (20 atoms): 19 s (96 k-points, light settings) and 23 s (24 k-points, spin-polarised) on 4 vCPUs (AMD EPYC).", "r²SCAN single point, 9 runs: from 12 s (20 atoms, 96 k-points, spin-polarised, light settings) to 35 s (40 atoms, 48 k-points, spin-polarised, light settings) on 16 vCPUs (AMD EPYC), summing to 2.8 min.", "r²SCAN relaxation (20 atoms, 96 k-points, 4 steps): 13 s on 16 vCPUs (AMD EPYC).", "r²SCAN single point with band energies (20 atoms, 144 k-points, bands at 117 k-points): 28 s on 16 vCPUs (AMD EPYC).", "Together these used 59 vCPU-minutes."]}}